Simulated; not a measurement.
{"formula": "AuGa2", "space_group": "Fm-3m", "property": "relaxed structure and ground state", "method": {"name": "vdW-DF-cx", "program": "VASP 6.6.1", "in_general": "The crystal is relaxed with density functional theory in VASP, a plane-wave PAW code, using vdW-DF-cx, a nonlocal van der Waals functional, with spin. DFT starts from a learned potential's guess (PET-MAD or PET-OMat) where that lies near the starting structure, and from the starting structure too where the guess goes far. A few collinear magnetic orders are tried wherever a moment survives, and the relaxation keeps the starting symmetry unless such an order lowers it. All this is at 0 K, for perfectly ordered crystals, without zero-point energy, spin–orbit coupling or a Hubbard U. VASP gives the energies, forces and stresses, and our own optimiser moves the atoms and the cell, with the stress corrected for the finite cutoff."}, "values": {"volume_Å3_per_atom": 19.06, "density_g_per_cm3": 9.77, "formation_energy_eV_per_atom": -0.215, "band_gap_eV": 0.0, "magnetic_order": "none"}, "structure": {"cell": {"a": 6.116}, "sites": [["Au", "4a", 0, 0, 0], ["Ga", "8c", 0.25, 0.25, 0.25]], "relaxed_in": "vdW-DF-cx", "starting_structure": "a measured one from the Crystallography Open Database", "before_relaxation": {"space_group": "Fm-3m", "cell": {"a": 6.063}, "sites": [["Au", "4a", 0, 0, 0], ["Ga", "8c", 0.25, 0.25, 0.25]]}}, "measured": ["Measured at an unlisted temperature: a = 6.063 Å (Wyckoff, Crystal Structures, volume 1, 1963; COD 9009000). The relaxed volume is 2.6% larger."], "notes_on_the_results": {"notes": ["Relaxed AuGa₂: space group Fm-3m, 3 atoms in the primitive cell, 19.06 Å³ per atom, 9.77 g/cm³", "Neighbours: Au has 8 Ga at 2.65 Å [cube]. Ga has 4 Au at 2.65 Å and 6 Ga at 3.06 Å.", "Formation energy: −0.215 eV per atom, from fcc Au (space group Fm-3m) and α-Ga (space group Cmce).", "Magnetism: no moments. No lower state came from starting with parallel spins.", "Band gap (vdW-DF-cx): none, so it is a metal. The density of states at the Fermi level, averaged over about 0.1 eV, is 0.31 per eV per atom."]}, "run_times": {"this_calculation": ["VASP, vdW-DF-cx single point, 3 runs (3 atoms, light settings): from 19 s (432 k-points) to 27 s (432 k-points, spin-polarised) on 16 vCPUs (AMD EPYC), summing to 66 s.", "The learned potential PET-OMat, finite-difference Hessian to precondition DFT's relaxation, 2 runs (3 atoms): 12 to 14 s each on 4 vCPUs (AMD EPYC).", "VASP, vdW-DF-cx relaxation, 2 runs (3 atoms, 3 steps): 40 s (7×7×7 k-mesh) and 88 s (12×12×12 k-mesh) on 16 vCPUs (AMD EPYC).", "VASP, vdW-DF-cx single point with band energies (3 atoms, 9×9×9 k-mesh, bands at 72 k-points): 38 s on 16 vCPUs (AMD EPYC).", "Together these used 64 vCPU-minutes."]}}